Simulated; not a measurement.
{"formula": "SrCaZn2Bi4", "space_group": "I4mm", "property": "orbital make-up of the electronic states", "method": {"name": "r²SCAN+rVV10, with Löwdin's projections of the states", "program": "our DFT code", "known_error": "In our tests on 61 crystals, our DFT code and VASP agreed within 0.05 eV on a centre and 1 point on a share nine times in ten, but another choice of orbitals often changes a share by 10 to 60% of itself, and typically moves a centre by 0.1 eV, or by 0.3 for an early metal's d and 0.7 for a metal's p."}, "notes": ["Our DFT code projects the states on free atoms' orbitals, made orthogonal by Löwdin's method, and our own script averages over energy, so counts and shares are approximate.", "A shell's centre is the mean energy of the middle 80% of its filled states, over all its element's atoms, and its marks are the means around their 10% and 90% points. Its count includes its share of the bonds, so a formally empty shell has one too.", "In our tests against measurement (in arXiv:1505.05245 and arXiv:2007.11150), r²SCAN put the d states of Zn and Cd 1.6 to 3.2 eV too high.", "Energies are from the Fermi level, and states are counted down to −17 eV. A shell may have gaps between its marks, so its centre is a mean and needn't be a level. Weight in a distant band can pull a mark far out, and the centre too.", "Densities of states are of both spins, and are converged to about 5%, except beside narrow peaks and in dips. Those at the Fermi level are averaged over about 0.1 eV, so beside a steep edge they take in its tail.", "The rest of the states lies in shells that aren't named, such as most elements' outer s, or in no orbital, as between the atoms. Most metals' empty p shells aren't projected on, so their neighbours' counts and shares take in part of that weight.", "The empty d shells of Sr and Ca are projected on for the shares, and not for the counts.", "The d shells of Sr and Ca are wide enough to take in part of the neighbours' states, so their weight at the Fermi level can be too high.", "These states are calculated without spin–orbit coupling, which would split Bi 6p."], "structure": {"cell": {"a": 4.503, "c": 22.249}, "sites": [["Sr", "2a", 0, 0, 0], ["Ca", "2a", 0, 0, 0.2373], ["Zn", "4b", 0, 0.5, 0.3651], ["Bi", "2a", 0, 0, 0.4435], ["Bi", "2a", 0, 0, 0.7859], ["Bi", "4b", 0, 0.5, 0.1226]], "relaxed_in": "r²SCAN+rVV10", "starting_structure": "a calculated one from the Open Quantum Materials Database"}, "values": {"filled_shells": {"Zn 3d": {"electrons_per_atom": 10.0, "centre_eV": -7.8, "lower_mark_eV": -8.0, "upper_mark_eV": -7.7}, "Bi 6s": {"electrons_per_atom": 1.9, "centre_eV": -11.02, "lower_mark_eV": -12.1, "upper_mark_eV": -6.9}, "Bi 6p": {"electrons_per_atom": 4.1, "centre_eV": -2.54, "lower_mark_eV": -5.5, "upper_mark_eV": -0.8}}, "states_at_the_fermi_level_per_eV_per_atom": 0.17, "mean_states_per_eV_per_atom_in_ranges_from_the_fermi_level": {"−1.5 to 0 eV": 0.46, "−0.3 to 0 eV": 0.19, "0 to 0.3 eV": 0.15, "0 to 1.5 eV": 0.26}, "shares_at_the_fermi_level_percent": {"Bi 6p": 63, "Sr 4d": 12, "Ca 3d": 12, "Bi 6s": 3, "the rest": 10}, "states_at_the_fermi_level_per_eV_per_atom_of_its_element": {"Sr 4d": 0.17, "Ca 3d": 0.16, "Zn 3d": 0.002, "Bi 6s": 0.009, "Bi 6p": 0.21}}, "ground_state": {"method": "r²SCAN+rVV10", "program": "our DFT code", "energy_above_hull_meV_per_atom": 33, "magnetic_order": "none"}, "notes_on_the_results": {"notes": ["Within 1.5 eV of the Fermi level the density of states, per eV and atom and averaged over about 0.1 eV, is highest (0.80) at −1.45 eV. Within 1.5 eV of the Fermi level it is lowest (0.093) at +0.05 eV."]}, "run_times": {"this_property": ["Our DFT code, r²SCAN+rVV10 single point with density of states, 2 runs (8 atoms, 8×8×8 k-mesh, 15×15×15 k-mesh for the density of states): 49 to 52 s each on 16 vCPUs (AMD EPYC).", "Of these, the runs added for the analysis of the shells (methods run: r²SCAN+rVV10) used 14 vCPU-minutes.", "Of these, the runs added for the analysis of the Fermi level (methods run: r²SCAN+rVV10) used 13 vCPU-minutes.", "A calculation may also rest on runs that weren't added for it."]}}